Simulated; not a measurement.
{"formula": "C26H18N4", "space_group": "P-1", "property": "electric field gradients and quadrupole couplings", "method": {"name": "r²SCAN+rVV10", "program": "dft", "known_error": "In our tests on 74 crystals, 83 quadrupole couplings of various elements lay typically 10% from the measured ones, and within 25% four times in five, though small ones can be far off."}, "notes": ["The gradients are for atoms at rest. Vzz is the tensor's principal value of largest size. A coupling is the size of eQVzz/h, for the isotope's tabulated quadrupole moment Q (Stone, IAEA, INDC(NDS)-0833, 2021). A site's number counts its element's sites in the structure's order.", "Our tests had no ²H, and no ¹⁴N in a molecule. Where water or a CH₃, NH₃ or NH₄ group turns, a measured coupling is an average, and can be far smaller."], "caution": "The crystal's structure or ground state is in some doubt; see the notes after the results.", "structure": {"cell": {"a": 7.038, "b": 7.925, "c": 8.619, "alpha": 74.32, "beta": 86.18, "gamma": 91.18}, "sites": [["C", "2i", -0.0035, 0.4507, 0.1704], ["C", "2i", 0.0527, 0.3294, 0.0946], ["C", "2i", 0.0571, 0.3778, 0.9183], ["C", "2i", 0.1149, 0.2834, 0.6908], ["C", "2i", 0.1092, 0.1513, 0.1831], ["C", "2i", 0.3611, 0.8746, 0.8813], ["C", "2i", 0.38, 0.8852, 0.7173], ["C", "2i", 0.3864, 0.7049, 0.166], ["C", "2i", 0.4077, 0.7221, 0.9963], ["C", "2i", 0.43, 0.5545, 0.2754], ["C", "2i", 0.4476, 0.7455, 0.6643], ["C", "2i", 0.4759, 0.5779, 0.9429], ["C", "2i", 0.4974, 0.5907, 0.7747], ["H", "2i", 0.0066, 0.5792, 0.6989], ["H", "2i", 0.0278, 0.0508, 0.1477], ["H", "2i", 0.0876, 0.132, 0.3131], ["H", "2i", 0.2594, 0.1341, 0.152], ["H", "2i", 0.308, 0.9844, 0.9216], ["H", "2i", 0.3394, 1.003, 0.6303], ["H", "2i", 0.3311, 0.8142, 0.2062], ["H", "2i", 0.4058, 0.5407, 0.4037], ["H", "2i", 0.4644, 0.7553, 0.5361], ["N", "2i", 0.1107, 0.2569, 0.8478], ["N", "2i", 0.1231, 0.2854, 0.5545]], "relaxed_in": "r²SCAN+rVV10", "starting_structure": "a measured one from the Crystallography Open Database"}, "values": {"sites": {"C1": {"Vzz_1e21_V_per_m2": 2.74, "asymmetry": 0.55}, "C2": {"Vzz_1e21_V_per_m2": 3.56, "asymmetry": 0.48}, "C3": {"Vzz_1e21_V_per_m2": 3.83, "asymmetry": 0.55}, "C4": {"Vzz_1e21_V_per_m2": -2.79, "asymmetry": 0.14}, "C5": {"Vzz_1e21_V_per_m2": 1.12, "asymmetry": 0.46}, "C6": {"Vzz_1e21_V_per_m2": 2.92, "asymmetry": 0.12}, "C7": {"Vzz_1e21_V_per_m2": 3.07, "asymmetry": 0.04}, "C8": {"Vzz_1e21_V_per_m2": 2.82, "asymmetry": 0.38}, "C9": {"Vzz_1e21_V_per_m2": 2.84, "asymmetry": 0.16}, "C10": {"Vzz_1e21_V_per_m2": 2.94, "asymmetry": 0.33}, "C11": {"Vzz_1e21_V_per_m2": 2.9, "asymmetry": 0.21}, "C12": {"Vzz_1e21_V_per_m2": 2.68, "asymmetry": 0.01}, "C13": {"Vzz_1e21_V_per_m2": 2.86, "asymmetry": 0.14}, "H1": {"Vzz_1e21_V_per_m2": 2.7, "asymmetry": 0.09, "isotope": "2H", "quadrupole_coupling_size_MHz": 0.186, "highest_NQR_line_MHz": 0.144}, "H2": {"Vzz_1e21_V_per_m2": 2.77, "asymmetry": 0.04, "isotope": "2H", "quadrupole_coupling_size_MHz": 0.192, "highest_NQR_line_MHz": 0.146}, "H3": {"Vzz_1e21_V_per_m2": 2.77, "asymmetry": 0.05, "isotope": "2H", "quadrupole_coupling_size_MHz": 0.191, "highest_NQR_line_MHz": 0.146}, "H4": {"Vzz_1e21_V_per_m2": 2.77, "asymmetry": 0.04, "isotope": "2H", "quadrupole_coupling_size_MHz": 0.191, "highest_NQR_line_MHz": 0.145}, "H5": {"Vzz_1e21_V_per_m2": 2.8, "asymmetry": 0.07, "isotope": "2H", "quadrupole_coupling_size_MHz": 0.193, "highest_NQR_line_MHz": 0.148}, "H6": {"Vzz_1e21_V_per_m2": 2.83, "asymmetry": 0.06, "isotope": "2H", "quadrupole_coupling_size_MHz": 0.196, "highest_NQR_line_MHz": 0.15}, "H7": {"Vzz_1e21_V_per_m2": 2.86, "asymmetry": 0.07, "isotope": "2H", "quadrupole_coupling_size_MHz": 0.197, "highest_NQR_line_MHz": 0.151}, "H8": {"Vzz_1e21_V_per_m2": 2.9, "asymmetry": 0.07, "isotope": "2H", "quadrupole_coupling_size_MHz": 0.2, "highest_NQR_line_MHz": 0.154}, "H9": {"Vzz_1e21_V_per_m2": 2.89, "asymmetry": 0.07, "isotope": "2H", "quadrupole_coupling_size_MHz": 0.2, "highest_NQR_line_MHz": 0.153}, "N1": {"Vzz_1e21_V_per_m2": -7.89, "asymmetry": 0.31, "Vzz_axis": "at 54° to its shortest bond (to C)", "isotope": "14N", "quadrupole_coupling_size_MHz": 3.9, "highest_NQR_line_MHz": 3.22}, "N2": {"Vzz_1e21_V_per_m2": -6.17, "asymmetry": 0.51, "Vzz_axis": "towards a neighbouring C", "isotope": "14N", "quadrupole_coupling_size_MHz": 3.05, "highest_NQR_line_MHz": 2.68}}}, "ground_state": {"method": "r²SCAN+rVV10", "program": "dft", "energy_above_hull_meV_per_atom": 216, "magnetic_order": "none"}, "notes_on_the_results": {"notes": ["By Löwdin's projections, N1's p orbital along the axis of Vzz holds 1.56 electrons, and the two across it 1.19 each on average; N2's p orbital along the axis of Vzz holds 1.47 electrons, and the two across it 1.15 each on average. These counts move charge from anions to cations, so they compare only between sites with like neighbours, and to about 0.03 electron. In our tests such counts followed large changes of a gradient, but not always those of about 10%.", "The remaining notes are on the crystal's structure and ground state.", "Its volume ends 7% smaller than in the measured structure from which it began. The calculation leaves out thermal and zero-point expansion.", "In our tests on crystals of molecules, so narrow a gap in r²SCAN+rVV10 was typically 25 to 40% narrower than HSE06's, which may itself be too narrow."]}, "run_times": {"this_property": ["r²SCAN+rVV10 single point with electric field gradients (48 atoms, 96 k-points): 14 s on 16 vCPUs (AMD EPYC).", "r²SCAN+rVV10 single point (48 atoms, 96 k-points): 41 s on 16 vCPUs (Intel Xeon).", "Together these used 15 vCPU-minutes."]}}